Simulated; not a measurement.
{"formula": "TiSe2", "space_group": "P-3m1", "property": "the electronic and static permittivities, Born charges and optical vibrations at Γ", "method": {"name": "the dielectric response, starting from the crystal as relaxed in B3LYP", "program": "Our DFT code for the ground state", "in_general": "Perturbation theory gives the electronic permittivity and, except in most magnets, the Born charges. Where it can't take the ground state's functional, another stands in. Harmonic vibrations give the ions' part. Against measurements, r²SCAN's electronic permittivity was typically 5% off (HSE06's 2%), at worst 31% high or 66% low, and the top frequency 3%. Across 120 crystals, r²SCAN's static permittivity was typically 4% off below 20, and 21% above. Our DFT code gives the electrons' response and force constants. A repeat uses VASP. Our own scripts take slopes where runs give only forces or Berry phases, impose symmetry and sum rules, find the modes, and apply Gonze and Lee's formulas."}, "caution": "Some of these results are doubtful; see the notes after them.", "values": {"electronic_permittivity": null, "static_permittivity": null, "refractive_index": null, "birefringence": null, "lowest_optical_vibration_at_Γ_in_cm⁻¹": null, "highest_vibration_at_Γ_without_the_longitudinal_shift_in_cm⁻¹": null, "highest_vibration_at_Γ_with_the_longitudinal_shift_in_cm⁻¹": null}, "structure": {"cell": {"a": 3.628, "c": 8.991}, "sites": [["Ti", "1a", 0, 0, 0], ["Se", "2d", "1/3", "2/3", 0.1671]], "relaxed_in": "B3LYP", "starting_structure": "a measured one from the Crystallography Open Database"}, "notes_on_the_results": {"notes": ["Permittivity: no result. Its electrons found their state only from a start with a U, so the response's own runs could settle in another."], "on_the_method": {"caveats": ["Its layers, chains or molecules are all but unbound in this functional, so its volume probably depends on where the relaxation stopped."]}}}